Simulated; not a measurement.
{"what": "The least recoil energy that knocks SiF off a surface, as in sputtering and in the ion step of plasma atomic layer etching", "surface": "Si(100)-(2×1), with one F on each dimer atom", "kick": "It's given to the group SiF, led by its Si, 50° from the outward normal, towards one azimuth that was drawn at random from those with no atom straight ahead. All its atoms get the same velocity, whereas a real collision usually hits one. Of a recoil of the Si alone, only 60% would be the motion of the group as a whole, so its threshold could be quite different.", "series": "Other records change the material, its ending, the modifier, its coverage, the kicked atoms or the angle.", "method": "Born–Oppenheimer molecular dynamics in plane-wave PAW DFT, with r²SCAN in VASP, a cutoff of 400 eV and no dipole correction. It has a shifted 2×2 mesh, Gaussian smearing of 0.08 eV, whose free energy it follows, and the PAW files F, H and Si.", "search": "The kicked atoms are given one common velocity, and the rest start still, at 0 K. Velocity Verlet moves them on VASP's forces, with no thermostat and a time step that keeps each move under about 0.1 Å. As bonds stretch, the electrons are solved again from spin-polarised starts, and a lower state is taken. A trial near the threshold then goes back to about where that state became the lower. The energy that it still gains is added to the outward motion of the kicked atoms and their ligands. A trial ends once the leading atom has turned back, or has come clear, with whatever it carries, by 2.5 Å more than the covalent radii's sum and at least 4 Å, or by 0.8 Å less once it's over the whole slab and pulled by under 0.2 eV/Å. One that does neither in 1.6 ps or 700 steps, or that nears the slab's next image, counts as not leaving. One that is clear counts as leaving if it has energy to spare. That is its kinetic energy along the normal, less the binding that remains and the numerical drift of the total energy, of which a hot molecule, or one with atoms that weren't kicked, is charged only its rise's share. The binding comes from the slab and the fragment calculated apart, each neutral and as it stands. Kicks are tried until one that takes it off and one that doesn't lie within 6%. That assumes that a stronger kick never does less, which can fail where the atom runs into others or can take them with it. Where that seemed likely, a weaker kick was tried too.", "limits": "This is one site and one direction, and counts only the first flight. What leaves is taken to be neutral, and the electrons stay in their lowest state that was found. Their total spin is free to change, which a real flight may be too quick for, and would then cost more. There are no vibrations, which would spread the threshold, and no spin–orbit coupling, which would lower it for a heavy open-shell atom. It isn't the ion energy at which sputtering begins, since an ion passes on only part of its energy, and that has to be turned outwards.", "check_against_measurements": "Three thresholds in r²SCAN were checked against electron-beam damage. A threshold's largest part is the energy to free an atom, which was checked by 24 elements' cohesive energies, without zero-point or spin–orbit terms. In r²SCAN those are a mean of 0.36 eV (6%) off, and the differences between elements 0.51 eV (25%), of which 94% have the right sign. The three thresholds meet the marks that were set beforehand, but those differences miss theirs, of 20%, so a comparison between elemental solids is rough. Si's own cohesive energy is 4.67 eV, 0.2% over its sublimation enthalpy at 298 K (CODATA, 1989). Its bonds to other elements weren't checked.", "slab": "F₈H₁₆Si₅₆, over 118 Å². The slab was cut from the bulk crystal, with 7 atomic layers and an H-capped back. The lowest 2 layers and their H are held. Its lattice is r²SCAN+rVV10's, from our DFT code. Its free atoms were relaxed in r²SCAN in VASP, to a largest force of 0.04 eV/Å.", "threshold_in_r²SCAN": {"eV": 7.71, "between_eV": [7.605, 7.925], "found": "where the spare energy vanishes, by interpolation", "the_Si_leaves_just_above_it_as": "SiF₂"}, "the_kicked_atoms": {"about": "In r²SCAN, before the kick. Bonds are judged by distance, up to 1.25 times the covalent radii's sum, but none is counted between a compound's cations, and only one for an H on a non-metal. Bader's charges scatter by about 0.1 e between like atoms, and divide a bond between the host's own atoms unreliably.", "kicked_mass_Da": 47.1, "depth_of_the_Si_under_the_highest_atom_Å": 1.51, "bonds_to_the_rest_Å": {"Si–Si": [2.35, 2.35, 2.42]}, "bonds_within_the_group_Å": {"Si–F": [1.61]}, "in_the_way": "Going straight, a kicked Si would pass 1.37 Å from F 73. They're 4.17 Å apart at rest, and their covalent radii sum to 1.68. That atom is carried off too.", "Bader_charges_e": {"the_kicked_Si": 0.82, "the_whole_group": -0.03, "mean_of_the_atoms_that_hold_it": {"Si": 0.26}}, "the_slab's_gap_on_these_k_points_eV": 1.44}, "frozen_removal_energy": {"about": "The energy to take the kicked atoms far away with every atom frozen, theirs and the slab's, as single points on the r²SCAN structure. The slab and the free atoms are each neutral, and each the lowest that a few starting spins led to. The other methods start from r²SCAN's electronic states, and only rVV10 has long-range dispersion. Nothing relaxes, so it's more than a desorption energy.", "eV": {"r²SCAN": 6.23, "r²SCAN+rVV10": 6.41, "PBEsol": 6.13, "RPBE": 5.46, "HSE06": 6.29}, "the_methods": "agree that it costs energy", "spread_eV": 0.94, "spread_%_of_r²SCAN's": 15.2, "moments_in_r²SCAN_μB": {"free SiF": 1, "the slab that is left": 1.0}}, "trials_in_r²SCAN": [{"kick_eV": 6.792, "outcome": "the Si turned back", "after_fs": 140, "steps_calculated": 53, "highest_rise_of_the_group's_centre_Å": 1.57, "drift_of_the_total_energy_%_of_the_kick": 1.8}, {"kick_eV": 7.297, "outcome": "the Si turned back", "after_fs": 196, "steps_calculated": 71, "highest_rise_of_the_group's_centre_Å": 1.95, "drift_of_the_total_energy_%_of_the_kick": 1.8}, {"kick_eV": 7.605, "outcome": "SiF₂ comes clear, but would fall back", "after_fs": 648, "steps_calculated": 210, "highest_rise_of_the_group's_centre_Å": 3.42, "binding_that_remains_eV": 0.08, "spare_eV": -0.12, "drift_of_the_total_energy_%_of_the_kick": 4.3}, {"kick_eV": 7.925, "outcome": "SiF₂ leaves", "after_fs": 296, "steps_calculated": 109, "highest_rise_of_the_group's_centre_Å": 4.16, "kinetic_energy_along_the_normal_eV": 0.37, "binding_that_remains_eV": 0.06, "spare_eV": 0.22, "gained_by_changes_of_spin_state_eV": 0.02, "drift_of_the_total_energy_%_of_the_kick": 2.7}, {"kick_eV": 8.608, "outcome": "SiF₂ leaves", "after_fs": 254, "steps_calculated": 101, "highest_rise_of_the_group's_centre_Å": 4.59, "kinetic_energy_along_the_normal_eV": 0.71, "spare_eV": 0.59, "gained_by_changes_of_spin_state_eV": 0.02, "drift_of_the_total_energy_%_of_the_kick": 2.1}, {"kick_eV": 10.91, "outcome": "SiF₂ leaves", "after_fs": 139, "steps_calculated": 82, "highest_rise_of_the_group's_centre_Å": 3.88, "kinetic_energy_along_the_normal_eV": 1.61, "binding_that_remains_eV": 0.15, "spare_eV": 1.37, "drift_of_the_total_energy_%_of_the_kick": 1.6}, {"kick_eV": 14.04, "outcome": "SiF₂ leaves", "after_fs": 115, "steps_calculated": 77, "highest_rise_of_the_group's_centre_Å": 4.05, "kinetic_energy_along_the_normal_eV": 2.41, "binding_that_remains_eV": 0.14, "spare_eV": 2.15, "gained_by_changes_of_spin_state_eV": 0.13, "drift_of_the_total_energy_%_of_the_kick": 1.5}], "the_slowest_flight_that_left": {"about": "In r²SCAN, after the kick of 7.925 eV. The rise, the kinetic energy and the pull are along the normal, for the centre of mass of the kicked atoms with any ligands that hung on them, less any that have broken away. Their moment is that within the PAW spheres, which hold only part of it.", "columns": ["fs", "rise_Å", "kinetic_energy_eV", "the_cell's_potential_energy_eV", "pull_back_eV_per_Å", "moment_μB"], "rows": [[15.67, 0.55, 2.6, 1.8, 2.06, 0.0], [31.3, 1.0, 1.46, 3.6, 2.63, 0.0], [60.36, 1.55, 0.57, 5.41, 0.57, 0.0], [96.18, 2.03, 0.33, 6.29, 0.53, 0.0], [148.48, 2.52, 0.16, 6.12, -0.74, 0.0], [194.25, 3.02, 0.63, 5.76, -1.91, 0.0], [226.94, 3.52, 0.23, 6.12, 1.74, 0.0], [282.51, 4.01, 0.26, 6.13, -3.0, 0.0]], "hardest_pull_eV_per_Å": 2.73, "at_a_rise_of_Å": 0.86, "as_SiF₂_comes_clear": {"angle_from_the_normal_deg": 38, "kinetic_energy_of_its_sideways_motion_eV": 0.23, "kinetic_energy_of_its_rotation_and_vibration_eV": 0.57, "kinetic_energy_of_the_slab_eV": 0.93, "largest_move_of_an_atom_of_the_slab_Å": 1.74}}, "tests_of_the_method": {"The frozen removal energy in r²SCAN on a Γ-centred 3×3 mesh": {"eV": 6.23, "difference_eV": 0.0, "difference_%": 0.0}}, "structure": {"about": "In Å, with atoms counted from 0.", "cell": [[10.872, 0.0, 0.0], [0.0, 10.872, 0.0], [0.0, 0.0, 24.4]], "symbols": ["Si", "Si", "Si", "Si", "Si", "Si", "Si", "Si", "Si", "Si", "Si", "Si", "Si", "Si", "Si", "Si", "Si", "Si", "Si", "Si", "Si", "Si", "Si", "Si", "Si", "Si", "Si", "Si", "Si", "Si", "Si", "Si", "Si", "Si", "Si", "Si", "Si", "Si", "Si", "Si", "Si", "Si", "Si", "Si", "Si", "Si", "Si", "Si", "Si", "Si", "Si", "Si", "Si", "Si", "Si", "Si", "H", "H", "H", "H", "H", "H", "H", "H", "H", "H", "H", "H", "H", "H", "H", "H", "F", "F", "F", "F", "F", "F", "F", "F"], "positions": [[5.436, 5.436, 2.927], [8.154, 8.154, 2.927], [5.436, 0.0, 2.927], [8.154, 2.718, 2.927], [0.0, 5.436, 2.927], [2.718, 8.154, 2.927], [0.0, 0.0, 2.927], [2.718, 2.718, 2.927], [9.513, 6.795, 4.286], [1.359, 9.513, 4.286], [9.513, 1.359, 4.286], [1.359, 4.077, 4.286], [4.077, 6.795, 4.286], [6.795, 9.513, 4.286], [4.077, 1.359, 4.286], [6.795, 4.077, 4.286], [8.173, 5.416, 5.643], [0.019, 8.134, 5.643], [8.134, 0.019, 5.643], [10.852, 2.737, 5.643], [2.699, 5.455, 5.643], [5.416, 8.173, 5.643], [2.737, 10.852, 5.643], [5.455, 2.699, 5.643], [1.359, 6.795, 7.069], [4.077, 9.513, 7.069], [1.359, 1.359, 6.93], [4.077, 4.077, 6.93], [6.795, 6.795, 6.931], [9.513, 9.513, 6.931], [6.795, 1.359, 7.069], [9.512, 4.077, 7.069], [0.0, 5.436, 8.46], [2.718, 8.154, 8.461], [0.0, 0.0, 8.257], [2.718, 2.718, 8.257], [5.436, 5.435, 8.257], [8.154, 8.153, 8.258], [5.436, 0.0, 8.46], [8.154, 2.718, 8.461], [4.133, 6.738, 9.727], [6.85, 9.457, 9.727], [4.02, 1.415, 9.727], [6.738, 4.133, 9.728], [9.457, 6.85, 9.729], [1.302, 9.568, 9.728], [9.569, 1.303, 9.728], [1.415, 4.02, 9.727], [3.222, 4.932, 10.926], [5.939, 7.65, 10.926], [2.215, 0.503, 10.927], [4.931, 3.221, 10.927], [7.649, 5.939, 10.927], [10.367, 8.658, 10.928], [8.656, 10.368, 10.926], [0.505, 2.214, 10.927], [4.63, 4.63, 2.004], [6.241, 6.241, 2.004], [7.348, 7.348, 2.004], [8.959, 8.959, 2.004], [4.632, 10.068, 2.0], [6.24, 0.804, 2.0], [7.35, 1.914, 2.0], [8.958, 3.522, 2.0], [0.804, 6.24, 2.0], [10.068, 4.632, 2.0], [3.522, 8.958, 2.0], [1.914, 7.35, 2.0], [0.806, 0.806, 2.004], [10.066, 10.066, 2.004], [1.912, 1.912, 2.004], [3.523, 3.523, 2.004], [2.828, 5.325, 12.437], [5.547, 8.043, 12.438], [2.609, 0.111, 12.438], [5.322, 2.826, 12.438], [8.041, 5.548, 12.439], [10.758, 8.268, 12.44], [8.263, 10.76, 12.438], [0.113, 2.608, 12.438]], "held_atoms": [0, 1, 2, 3, 4, 5, 6, 7, 8, 9, 10, 11, 12, 13, 14, 15, 56, 57, 58, 59, 60, 61, 62, 63, 64, 65, 66, 67, 68, 69, 70, 71], "kicked_atoms": [48, 72], "direction_of_the_kick": [0.509, 0.572, 0.643], "moves_of_over_0.2_Å_by_the_end_of_the_trial_at_7.925_eV": {"Si 27": [0.15, 0.12, -0.13], "Si 35": [0.06, 0.21, -0.18], "Si 40": [-0.45, -0.54, -0.08], "Si 42": [0.03, 0.23, -0.13], "Si 43": [0.29, 0.09, -0.15], "Si 47": [0.29, 0.32, -0.08], "Si 48": [3.54, 3.06, 4.89], "Si 49": [-0.3, -0.34, -0.58], "Si 51": [0.58, -0.2, -0.08], "Si 52": [0.03, 0.15, -0.15], "Si 55": [0.18, 0.23, -0.12], "F 72": [5.5, 2.87, 3.08], "F 73": [0.78, -0.11, 1.73], "F 74": [0.22, 0.23, -0.09], "F 75": [1.16, -0.92, -0.9], "F 76": [-0.07, 0.28, -0.09]}}, "run_times": ["r²SCAN relaxation in VASP (80 atoms): 290 s on 32 vCPUs (Intel Xeon).", "single point in VASP (r²SCAN), 9 runs (77 to 80 atoms): 180 to 699 s each on 32 vCPUs (AMD EPYC, Intel Xeon).", "single points of a free atom or molecule in VASP, in several spin states (r²SCAN), 6 runs (2 to 3 atoms): 39 to 59 s each on 16 vCPUs (AMD EPYC, Intel Xeon).", "a leg of a r²SCAN trajectory in VASP, 17 runs (80 atoms): 560 to 4,982 s each on 32 vCPUs (AMD EPYC, Intel Xeon).", "single points in VASP (r²SCAN, r²SCAN+rVV10, PBEsol, RPBE), 2 runs (78 to 80 atoms): 206 to 447 s each on 32 vCPUs (AMD EPYC).", "single points of a free atom or molecule in VASP, in several spin states (r²SCAN, r²SCAN+rVV10, PBEsol, RPBE) (2 atoms): 78 s on 16 vCPUs (AMD EPYC).", "r²SCAN single point in VASP, with Bader's charges by critic2 (80 atoms): 133 s on 32 vCPUs (AMD EPYC).", "single points in VASP (r²SCAN, HSE06), 2 runs (78 to 80 atoms): 913 to 1,823 s each on 32 vCPUs (AMD EPYC, Intel Xeon).", "single points of a free atom or molecule in VASP, in several spin states (r²SCAN, HSE06) (2 atoms): 71 s on 16 vCPUs (AMD EPYC)."]}